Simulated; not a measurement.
{"material": "Fm-3m TiC(100) on P6₃/mmc Co(0001)", "family": "joints between two conductors", "design": {"substrate": "Co", "film": "TiC", "fit": 1}, "method": "One abrupt interface between two stoichiometric slabs in vacuum, at 0 K, with the film strained to the substrate. Indices are on the axes of each space group's standard setting. Each crystal was relaxed beforehand in r²SCAN+rVV10 in VASP. The learned potential PET-MAD ranked its faces and endings, and with D3 chose the arrangement, and but for magnetic metals and some other magnets set the film's thinning and inner displacements and each slab's far face, which DFT holds as they are. r²SCAN+rVV10 in our DFT code (PAW, 480 eV, dipole correction) relaxed up to 6 Å on each side of the interface, and the same atoms of each slab alone, for up to three pairs of endings. The values are those of the pair with the highest work of separation less the cost of its two cuts, which is the potential's less what the bare slabs gain in DFT.", "check_against_measurements": {"summary": "The works were compared with published values for 30 pairs. The 6 pairs of solid elements, whose values rest on estimated surface energies, were 0.27 J/m² off (root mean square), but the 24 of a metal on a carbide, nitride or boride, mostly measured as liquid drops and then raised by 28% (the median by which the solid metals' calculated surface energies exceed their liquids' measured surface tensions), were 1.3 J/m² too high on average, and their differences hardly beat predicting none (1.15 against 1.26 J/m²). The work functions of 41 faces, nearly all of elements, were 0.31 eV off, and 0.11 eV too low on average. Works between other compounds, and the distance, are unchecked. About a fifth of the library was added after this comparison: most of its magnets, ordered alloys and semimetals, every crystal of over 24 atoms, and those with Pr, Nd or a noble gas.", "properties": {"work of separation": {"bar": "missed, with an error in a change of 1.18 J/m², against a bar of 0.45 and 1.44 for predicting no change", "least_change_taken_as_resolved": "1.45 J/m²"}, "contact potential": {"bar": "missed, with an error in a change of 0.41 eV, against a bar of 0.30 and 0.82 for predicting no change", "least_change_taken_as_resolved": "0.45 eV"}}}, "warnings": ["Nothing tests how far the two crystals would react in time, or whether this interface could be grown. Other faces, endings or oxygen contents can give very different values."], "substrate": {"formula": "Co", "space_group": "P6_3/mmc", "lattice_lengths_A": [2.466, 2.466, 4.003], "face": "(0001)", "cells_in_the_ending": 1, "outer_planes_before_relaxing": "Co, Co at 2.0 Å", "bare_work_function_eV": 5.07}, "film": {"formula": "TiC", "space_group": "Fm-3m", "lattice_lengths_A": [4.326, 4.326, 4.326], "face": "(100)", "cells_in_the_ending": 1, "outer_planes_before_relaxing": "TiC, TiC at 2.2 Å", "on_the_relaxed_bare_face": "each element's outermost atom lies at a depth of 0.0 Å for C and 0.1 Å for Ti", "note": "The lattice lengths are the unstrained crystal's, and the bare levels the strained film's.", "bare_work_function_eV": 4.54}, "fit": "3 cells of TiC(100) on 5 of Co(0001), with [001] along [1-100], in 26.3 Å² and 66 atoms; the film is strained by −1.2% and −5.0% in the plane and +1.7% along its normal", "values": {"work_of_separation_J_per_m2": 3.18, "shortest_distance_across_A": 2.08, "contact_potential_eV": -0.52}, "standard_errors": {}, "definitions": {"work_of_separation_J_per_m2": "The energy to part the interface into two relaxed slabs, with the film still strained.", "shortest_distance_across_A": "The shortest distance between an atom of the substrate and one of the film.", "contact_potential_eV": "The film's work function less the substrate's, on the bare faces that join."}, "search": ["the learned potential PET-MAD, with D3's dispersion, relaxed 32 placings, and has a work of separation of 3.90 J/m² for this one", "Co ends, before relaxing and in one cell of its face, in Co, Co at 2.0 Å", "TiC ends, before relaxing and in one cell of its face, in TiC, TiC at 2.2 Å", "the potential has no spin, and was given Ni in place of Co", "in the search, ferromagnetic Co kept its bulk's structure throughout"], "other_endings": [], "bonding": "shortest distance across 2.08 Å (C–Co, the film's atom first); contacts within 1.17 times their covalent radii and 0.7 Å of both atoms' shortest: C–Co 26.6 per nm² at 2.08–2.26 Å, Ti–Co 26.6 per nm² at 2.50–2.63 Å", "structure": {"cell_A": [[0.0, 4.272, 0.0], [-6.166, -2.136, 0.0], [0.0, 0.0, 36.0]], "symbols": "Co Co Co Co Co Co Co Co Co Co Co Co Co Co Co Co Co Co Co Co Co Co Co Co Co Co Co Co Co Co Ti C Ti C Ti C Ti C Ti C Ti C Ti C Ti C Ti C Ti C Ti C Ti C Ti C Ti C Ti C Ti C Ti C Ti C", "substrate_atoms": 30, "positions_from_the_learned_potential_A": [[-4.93, 1.42, 6.54], [-3.7, 0.71, 8.54], [-4.93, 1.42, 10.54], [-3.7, 0.71, 12.54], [-4.93, 1.42, 14.54], [-3.7, 0.71, 16.54], [-2.47, 1.42, 6.54], [-1.23, 0.71, 8.54], [-2.47, 1.42, 10.54], [-1.23, 0.71, 12.54], [-2.47, 1.42, 14.54], [-1.23, 0.71, 16.54], [-3.7, -0.71, 6.54], [-2.47, 2.85, 8.54], [-3.7, -0.71, 10.54], [-2.47, 2.85, 12.54], [-3.7, -0.71, 14.54], [-2.47, 2.85, 16.54], [-0.0, 1.42, 6.54], [-4.93, -1.42, 8.54], [-0.0, 1.42, 10.54], [-4.93, -1.42, 12.54], [-0.0, 1.42, 14.54], [-4.93, -1.42, 16.54], [-1.23, 3.56, 6.54], [-0.0, 2.85, 8.54], [-1.23, 3.56, 10.54], [-0.0, 2.85, 12.54], [-1.23, 3.56, 14.54], [-0.0, 2.85, 16.54], [-2.46, -0.27, 29.35], [-2.46, 1.86, 29.46], [-2.46, 1.87, 27.22], [-2.46, -0.27, 27.25], [-2.46, -0.27, 25.05], [-2.46, 1.86, 25.06], [-2.46, 1.87, 22.87], [-2.46, -0.27, 22.85], [-2.46, -0.28, 20.74], [-2.46, 1.86, 20.67], [-2.46, 1.84, 18.61], [-2.46, -0.24, 18.1], [-0.4, 1.86, 29.35], [-0.4, 4.0, 29.46], [-0.4, 4.0, 27.22], [-0.4, 1.86, 27.25], [-0.4, 1.86, 25.05], [-0.4, 4.0, 25.06], [-0.4, 4.0, 22.87], [-0.4, 1.86, 22.85], [-0.41, 1.87, 20.71], [-0.41, 4.0, 20.67], [-0.39, 4.0, 18.62], [-0.4, 1.86, 18.3], [-4.51, 1.86, 29.35], [-4.51, -0.27, 29.46], [-4.51, -0.27, 27.22], [-4.51, 1.86, 27.25], [-4.51, 1.86, 25.05], [-4.51, -0.27, 25.06], [-4.52, -0.27, 22.87], [-4.51, 1.86, 22.85], [-4.51, 1.87, 20.7], [-4.51, -0.27, 20.67], [-4.53, -0.27, 18.62], [-4.52, 1.87, 18.3]], "relaxed_positions_A": [[-4.93, 1.42, 6.54], [-3.7, 0.71, 8.54], [-4.93, 1.42, 10.54], [-3.69, 0.72, 12.5], [-4.92, 1.42, 14.53], [-3.67, 0.77, 16.63], [-2.47, 1.42, 6.54], [-1.23, 0.71, 8.54], [-2.47, 1.42, 10.54], [-1.24, 0.72, 12.5], [-2.46, 1.44, 14.57], [-1.26, 0.77, 16.63], [-3.7, -0.71, 6.54], [-2.47, 2.85, 8.54], [-3.7, -0.71, 10.54], [-2.46, 2.86, 12.55], [-3.73, -0.69, 14.55], [-2.46, 2.99, 16.42], [0.0, 1.42, 6.54], [-4.93, -1.42, 8.54], [0.0, 1.42, 10.54], [-4.93, -1.42, 12.51], [-0.01, 1.42, 14.53], [-4.95, -1.53, 16.5], [-1.23, 3.56, 6.54], [0.0, 2.85, 8.54], [-1.23, 3.56, 10.54], [0.0, 2.85, 12.51], [-1.2, 3.58, 14.55], [0.03, 2.74, 16.5], [-2.46, -0.31, 29.48], [-2.46, 1.83, 29.6], [-2.46, 1.83, 27.36], [-2.46, -0.31, 27.38], [-2.46, -0.3, 25.18], [-2.46, 1.83, 25.2], [-2.46, 1.83, 23.02], [-2.46, -0.3, 22.98], [-2.46, -0.3, 20.89], [-2.46, 1.84, 20.79], [-2.46, 1.85, 18.7], [-2.46, -0.26, 18.24], [-0.4, 1.83, 29.48], [-0.4, 3.97, 29.6], [-0.4, 3.97, 27.36], [-0.41, 1.83, 27.38], [-0.4, 1.83, 25.18], [-0.4, 3.97, 25.2], [-0.4, 3.97, 23.02], [-0.4, 1.83, 22.99], [-0.41, 1.83, 20.86], [-0.41, 3.96, 20.79], [-0.4, 3.96, 18.71], [-0.4, 1.82, 18.41], [-4.51, 1.83, 29.48], [-4.51, -0.31, 29.6], [-4.52, -0.3, 27.36], [-4.52, 1.83, 27.38], [-4.52, 1.83, 25.18], [-4.52, -0.31, 25.2], [-4.52, -0.31, 23.02], [-4.52, 1.83, 22.99], [-4.51, 1.83, 20.86], [-4.51, -0.31, 20.79], [-4.52, -0.32, 18.71], [-4.52, 1.82, 18.41]], "largest_force_eV_per_A": 0.059}, "run_times": ["structure search with the learned potential PET-MAD and D3 (66 atoms): 87 s on 16 vCPUs (Intel Xeon).", "r²SCAN+rVV10 relaxation of a slab in our DFT code, 3 runs (30 to 66 atoms): 24 to 1,455 s each on 16 vCPUs (AMD EPYC, Intel Xeon).", "r²SCAN+rVV10 single point of a slab in our DFT code, 3 runs (30 to 66 atoms): 55 to 252 s each on 16 vCPUs (AMD EPYC, Intel Xeon)."]}